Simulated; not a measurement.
{"formula": "Na2Cd(SeO4)2·2H2O", "space_group": "P2_1/c", "property": "relaxed structure and formation energy", "method": {"name": "r²SCAN", "program": "dft", "known_error": "On oxides and halides in our tests, it missed measured formation enthalpies by 0.07 eV per atom and volumes by 1% on average. Its competing phases and elements may have used one too. Put on one zero, their energies agreed within 0.13 meV per atom in nine of ten, but about one magnetic run in fifty ended in another state."}, "notes": ["The hull is built from a list of measured and predicted phases of these elements, in the same method. Most of those were relaxed by a learned potential and then loosely by DFT, which in a few left the potential's cell as it was.", "The formation energy leaves out zero-point energy, which matters with so much hydrogen.", "A label such as H1 counts that element's sites, in the structure's order.", "Our list of phases has no other structure of this formula, so none was compared.", "The gap in r²SCAN is typically 20 to 30% too narrow, by our tests."], "values": {"formation_energy_eV_per_atom": -1.207, "energy_above_hull_meV_per_atom": 0, "cohesive_energy_eV_per_atom": 3.63, "band_gap_eV": 3.89, "gap_is_direct": false, "least_direct_gap_eV": 3.97, "density_g_per_cm3": 3.62, "volume_Å3_per_atom": 11.6, "magnetic_order": "none", "dimensions_of_bonding": 3, "is_polar": false, "nearest_neighbours_Å": {"H–O": 0.98, "Se–O": 1.63, "Cd–O": 2.26, "Na–O": 2.36}, "neighbours": {"Na": "8 O (7 at 2.36 to 2.70 and 1 at 3.12 Å) [1 more O at 3.45 Å]", "Cd": "6 O (2 at 2.26, 2 at 2.27 and 2 at 2.35 Å) [CdO₆ octahedron, angles 82 to 98°]", "H1": "1 O at 0.99 Å, facing 1 O at 1.67 Å (O–H···O 162°)", "H2": "1 O at 0.98 Å, facing 1 O at 1.75 Å (O–H···O 165°)", "Se": "4 O (1 at 1.63, 1 at 1.65 and 2 at 1.66 Å) [SeO₄ tetrahedron, angles 105 to 113°]", "O1": "1 Se at 1.63 Å and 1 Na at 2.53 Å", "O2": "2 H at 0.98 and 0.99 Å (104° apart), 1 Cd at 2.27 Å and 1 Na at 2.36 Å", "O3": "1 Se at 1.66 Å, 1 Cd at 2.26 Å and 2 Na at 2.45 and 3.12 Å", "O4": "1 Se at 1.66 Å, 1 Cd at 2.35 Å and 2 Na at 2.53 and 2.70 Å", "O5": "1 Se at 1.65 Å and 2 Na at 2.54 and 2.58 Å"}, "shortest_distances_of_other_pairs_Å": {"Na–Se": 3.15, "Na–Cd": 3.59}, "lowest_mixture_of_other_formulas": [{"formula": "CdSeO4·H2O", "space_group": "P2_1/c", "share_of_atoms": 0.474, "formation_energy_eV_per_atom": -1.026, "structure_is_from": "the Materials Project"}, {"formula": "Na2SeO4", "space_group": "Fddd", "share_of_atoms": 0.368, "formation_energy_eV_per_atom": -1.49, "structure_is_from": "the Materials Project"}, {"formula": "H2O", "space_group": "Cmc2_1", "share_of_atoms": 0.158, "formation_energy_eV_per_atom": -1.045, "structure_is_from": "the Materials Project"}], "energy_above_that_mixture_meV_per_atom": -8}, "measured": ["Measured at an unlisted temperature: a = 6.003 Å, b = 13.343 Å, c = 5.778 Å and β = 105.96° (Zeitschrift für Kristallographie 218, 201, 2003; COD 8103796). The relaxed volume is 0.9% smaller. In the measured cell, the relaxed fractional coordinates put every atom but H within 0.04 Å of its measured place, and every H within 0.22 Å. A measured place of H is often rough, above all where it was found with X-rays, which hardly see H and put it too near the atom that it is bonded to.", "Measured: volume 11.71 Å³/atom (diffraction)."], "structure": {"cell": {"a": 5.96, "b": 13.264, "c": 5.804, "beta": 106.1}, "sites": [["Na", "4e", 0.422, 0.1221, 0.7565], ["Cd", "2a", 0, 0, 0], ["H", "4e", 0.1015, 0.2097, -0.003], ["H", "4e", 0.3129, 0.16, 0.182], ["Se", "4e", 0.2369, 0.6188, 0.0719], ["O", "4e", 0.023, 0.1694, 0.4908], ["O", "4e", 0.1966, 0.1476, 0.0271], ["O", "4e", 0.2553, 0.5397, 0.8564], ["O", "4e", 0.2905, 0.5541, 0.3261], ["O", "4e", 0.4461, 0.7019, 0.0902]], "relaxed_in": "r²SCAN", "before_relaxation": {"source": "a measured one from the Crystallography Open Database", "space_group": "P2_1/c", "cell": {"a": 6.003, "b": 13.343, "c": 5.778, "beta": 105.96}, "sites": [["Na", "4e", 0.4222, 0.1221, 0.7563], ["Cd", "2a", 0, 0, 0], ["H", "4e", 0.11, 0.198, 0.005], ["H", "4e", 0.293, 0.155, 0.148], ["Se", "4e", 0.2348, 0.6188, 0.0728], ["O", "4e", 0.0198, 0.1705, 0.4886], ["O", "4e", 0.1943, 0.1462, 0.0267], ["O", "4e", 0.2499, 0.5394, 0.8592], ["O", "4e", 0.2869, 0.5556, 0.3279], ["O", "4e", 0.444, 0.6996, 0.0895]]}}, "notes_on_the_results": {"notes": ["DFT reaches this structure both by itself and after a learned potential has taken the relaxation's first steps. No distortion of lower symmetry was looked for, except any that an order of spins or orbitals brings, so the crystal may be unstable against one.", "Through its 8 O, Na shares edges with 2 Na, 2 Cd and 2 Se, and corners with 2 Na, 1 Cd and 3 Se. Through its 6 O, Cd shares edges with 4 Na, and corners with 2 Na and 4 Se. Through its 4 O, Se shares edges with 2 Na, and corners with 3 Na and 2 Cd.", "The formation energy is relative to bcc Na, hcp Cd, H₂ molecules, trigonal Se and O₂ molecules.", "The relaxed crystal is itself among the listed phases, one from the Materials Project, and the Materials Project or the COD lists a sample in its space group.", "No moments survive from a start with parallel spins.", "The band gap is indirect, from the zone-boundary point k = (0.5, 0, 0) to Γ. The least direct gap lies at Γ. Here k is in the reciprocal axes of the conventional cell."]}, "run_times": {"relaxation_and_ground_state": ["The learned potential PET-MAD, first guess at the structure, which DFT may not use (38 atoms): 15 s on 4 vCPUs (AMD EPYC).", "r²SCAN single point, 3 runs (38 atoms): from 12 s (20 k-points, spin-polarised) to 16 s (96 k-points) on 16 vCPUs (AMD EPYC), summing to 41 s.", "r²SCAN relaxation, 2 runs (38 atoms): 16 s (20 k-points, 6 steps) and 17 s (16 k-points, 7 steps) on 16 vCPUs (AMD EPYC).", "r²SCAN single point with band energies, 2 runs (38 atoms, 20 k-points): 11 s (bands at 20 k-points) and 18 s (bands at 77 k-points) on 16 vCPUs (AMD EPYC).", "Together these used 28 vCPU-minutes."]}}